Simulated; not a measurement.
{"formula": "AgPO3", "space_group": "P2_1/c", "property": "point defect", "of": {"defect": "interstitial Ag"}, "method": {"name": "r²SCAN supercell at one k-point, searched from several starting structures in PBEsol, relaxed in VASP, given its energies by single points in our DFT code, corrected for its size, and set against HSE06's band edges", "program": "VASP 6.6.1 for the supercells' structures, with our DFT code for their energies, our DFT code for the band edges and the permittivity, and pydefect 0.10.1 for the correction", "known_error": "This sort of defect wasn't checked systematically, but donors' levels deeper than 0.1 eV were 0.4 eV from measured ones on average, and anion vacancies' 0.6 eV; formation energies were 0.5 eV off for Schottky and Frenkel pairs, nearly all in halides, and a like calculation of neutral oxygen vacancies was 0.8 eV off. All those tests but the oxygen vacancies' had VASP's energies for the supercells, and not our DFT code's. The cells weren't relaxed again in our DFT code, which would usually change the energies only slightly."}, "notes": ["Charges from +3 to −1 were calculated, in a supercell of 80 atoms whose images lie 10.4 Å apart. There, at one mean-value k-point, away from Γ, VASP relaxed ten defect structures with PBEsol, and then, with r²SCAN, the best at each charge that the defect held. A relaxation stops, often at its first step in the second functional, once it is predicted to gain under 4 meV more in the first or 8 meV in the second, and that gain is counted. One that runs out of steps may have up to 50 meV left. The size correction (after Kumagai and Oba) uses a static permittivity of 7.1 to 10.5 by axis.", "Where Ag has a partly filled d or f shell, its levels are less sure, since r²SCAN misplaces such a shell.", "Only its likeliest places were calculated, so a lower one may have been missed. Only the nearest neighbours are listed, so longer bonds may be left out. HSE06 often makes so wide a gap too narrow, by a few tenths of an eV or, in the widest, by over 2 eV, so levels may lie further from one edge or both than is given, and one just inside the true gap may be missed. The edges' error also passes into the formation energies of charged states, and of those with a shallow or localised carrier.", "The remaining notes are on the crystal's structure and ground state.", "A crystal with this formula and space group has been made, but this one began from another, predicted structure, and needn't have the same arrangement of atoms.", "r²SCAN puts Cu's and Ag's filled d levels too high, so such a compound's gap is typically 0.8 to 1.5 eV too narrow, and can close."], "caution": "Some of these results are doubtful; see the notes after them.", "values": {"host_band_gap_eV": 3.82, "stable_charges": [1, -1], "further_charges_may_be_stable": true, "transition_levels": [{"charges": "+1/-1", "above_valence_band_eV": 3.14, "below_conduction_band_eV": 0.68}], "formation_energy_with_fermi_level_at_valence_band_top_eV": {"+1": -0.69, "-1": 5.6}, "formation_energy_with_fermi_level_in_mid_gap_eV": 1.22, "growth_for_these_energies": {"favours_the_defect": "most", "chemical_potentials_from_elements_at_0_K_eV": {"Ag": 0.0}, "in_equilibrium_with": ["elemental Ag"]}, "opposite_growth": {"chemical_potentials_from_elements_at_0_K_eV": {"Ag": -0.51}, "in_equilibrium_with": ["O₂ gas at 1000 K and 1 bar", "solid P₂O₅ from the Materials Project"], "adds_to_formation_energy_eV": 0.51}}, "structure": {"cell": {"a": 5.825, "b": 4.278, "c": 11.272, "beta": 109.72}, "sites": [["Ag", "4e", 0.1685, 0.139, 0.4222], ["P", "4e", 0.3563, 0.6277, 0.6709], ["O", "4e", 0.1174, 0.4928, 0.6679], ["O", "4e", 0.4335, 0.6309, 0.2868], ["O", "4e", 0.3842, 0.7256, 0.0565]], "relaxed_in": "r²SCAN", "starting_structure": "a calculated one from the Alexandria database"}, "ground_state": {"method": "r²SCAN", "program": "our DFT code", "energy_above_hull_meV_per_atom": 14, "magnetic_order": "none"}, "notes_on_the_results": {"notes": ["Aligned by the mean electrostatic potential, HSE06's valence-band top lies 0.89 eV below r²SCAN's, and its conduction-band bottom 0.42 eV above r²SCAN's, whose gap is 2.51 eV with the supercell's settings. Unless it is said below, a deep level stays put while those edges move, so its depth changes by that edge's shift.", "The formation energies and levels are from single points in our DFT code with r²SCAN, at the same k-point, on the structures that VASP relaxed: the perfect cell's and the defect's at charges of +1, 0 and −1. The elements' energies are our DFT code's too, as the chemical potentials are. The structures, the spins, the orbitals that decide which states count and the trapped electron's binding are VASP's. So are r²SCAN's own gap and band edges above.", "The level (+1/−1) is where those two charges cross, but the charge 0 may be stable between them, since the search for a trapped electron found only one that has at most a quarter of its orbital on any one atom, and whose depth this method can't give. Such a carrier can still be a small polaron that one atom shares with its neighbours. By r²SCAN or r²SCAN+rVV10, with the self-interaction taken out, most that we examined had over two thirds of their orbital on seven atoms. The charge of −1 may not be stable at all, since the state at a charge of 0 may lie lower.", "At a charge of +1, it has 3 O at 2.21 to 2.47 Å and 1 Ag at 2.61 Å, and one Ag atom has moved 1.4 Å away from it. At a charge of −1, it has 3 O at 2.22 to 2.69 Å and 2 Ag at 2.56 to 2.67 Å, and 2 Ag atoms have moved 1.0 to 1.2 Å off their sites.", "These further numbers aren't settled. A state at a charge of 0 isn't counted, since a carrier might trap itself more deeply. If it is counted, then by r²SCAN's own states, at +1, 0 and −1, the metastable (+1/0) lies 0.66 eV below the conduction-band bottom. At a charge of 0 the search for a trapped electron found one that is bound by 1.16 eV, but only 24% of it lies on its leading atom. The distortion that traps the electron costs 1.09 eV, so that its light would peak at 1.57 eV.", "O₂ is taken as no richer than at 1000 K and 1 bar, and all else is at 0 K. With the Fermi level less than 0.69 eV above the valence-band top its energy is below zero, so it would form until it had pushed the Fermi level back.", "The remaining notes are on the crystal's structure and ground state.", "The crystal's relaxation moved far from the starting structure.", "The crystal lies 14 meV per atom above another structure of this formula, a measured one (COD 2229539) in space group P2_1/c too but with its atoms arranged differently."]}, "run_times": {"this_property": ["Our DFT code, r²SCAN single point (20 atoms, 36 k-points): 13 s on 4 vCPUs (Intel Xeon).", "Our DFT code, r²SCAN single point (20 atoms, 150 k-points): 10 s on 16 vCPUs (Intel Xeon).", "Our DFT code, HSE06 single point (20 atoms, 40 k-points): 70 s on 16 vCPUs (Intel Xeon).", "Our DFT code, r²SCAN single point with band energies (20 atoms, 80 k-points, bands at 4 k-points): 25 s on 4 vCPUs (Intel Xeon).", "Our DFT code, r²SCAN DFPT Γ-point phonons, permittivity and Born charges with their ground state (20 atoms, 60 k-points, further k-points of its own for the field's response): 87 s on 16 vCPUs (Intel Xeon).", "pydefect, finite-size charge corrections, 15 runs: 1 to 3 s each on 4 vCPUs (AMD EPYC), summing to 23 s.", "Our DFT code, r²SCAN single point, 4 runs (1 k-point): from 30 s (80 atoms) to 45 s (81 atoms, spin-polarised) on 4 vCPUs (Intel Xeon), summing to 2.3 min.", "Its runs, timed or not, include those on the perfect crystal, and any on an element, but not those behind its hull of competing phases."]}}